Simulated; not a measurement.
{"formula": "Sr4Bi2O9", "space_group": "P2_1/c", "property": "point defect", "of": {"defect": "W on Bi's site", "site": ["Bi", "4e", 0.3303, 0.5069, 0.8376]}, "method": {"name": "HSE06 supercell at one k-point, with the atoms held where r²SCAN left them after a search in PBEsol, and corrected for its size", "program": "VASP 6.6.1, with our DFT code for the band gap and the permittivities, and pydefect 0.10.1 for the correction"}, "notes": ["Each charge's spin was chosen at a k-point that splits degenerate levels, and in PBEsol unless another came close there, so a higher one may be the true one. Only the nearest neighbours are listed, so longer bonds may be left out.", "Spin–orbit coupling is left out, though it is strong in the 5d shell of W, so any level or spin that involves that shell is less sure.", "The remaining notes are on the crystal's structure and ground state.", "The gap in r²SCAN is typically 20 to 30% too narrow, by our tests."], "caution": "Some of these results are doubtful; see the notes after them.", "structure": {"cell": {"a": 8.45, "b": 6.124, "c": 19.716, "beta": 114.96}, "sites": [["Sr", "4e", 0.0718, 0.0525, 0.8293], ["Sr", "4e", 0.1592, 0.001, 0.6673], ["Sr", "4e", 0.2499, 0.5528, 0.0097], ["Sr", "4e", 0.4177, 0.0477, 0.1667], ["Bi", "2a", 0, 0, 0], ["Bi", "2b", 0.5, 0, 0], ["Bi", "4e", 0.3303, 0.5069, 0.8376], ["O", "4e", 0.0912, 0.2107, 0.5548], ["O", "4e", 0.143, 0.6637, 0.5986], ["O", "4e", 0.1518, 0.0513, 0.3792], ["O", "4e", 0.194, 0.1896, 0.2462], ["O", "4e", 0.2166, 0.7133, 0.2788], ["O", "4e", 0.2256, 0.5388, 0.4666], ["O", "4e", 0.4623, 0.0336, 0.6907], ["O", "4e", 0.4697, 0.2046, 0.9065], ["O", "4e", 0.4967, 0.7176, 0.9353]], "relaxed_in": "r²SCAN", "starting_structure": "a guess, made by putting other elements into another crystal's structure, and relaxing or resizing it with learned potentials"}, "values": {"host_band_gap_eV": 2.36, "stable_charges": null, "transition_levels": null}, "ground_state": {"method": "r²SCAN", "program": "our DFT code", "energy_above_hull_meV_per_atom": 0, "magnetic_order": "none"}, "notes_on_the_results": {"notes": ["Charges from +1 to −1 were calculated, in a supercell of 120 atoms whose images lie 10.4 Å apart. There, at one mean-value k-point, away from Γ, VASP relaxed 13 defect structures with PBEsol, and then, with r²SCAN, the best at each charge that the defect held. A relaxation stops, often at its first step in the second functional, once it is predicted to gain under 4 meV more in the first or 8 meV in the second, and that gain is counted. One that runs out of steps may have up to 50 meV left. The size correction (after Kumagai and Oba) uses a static permittivity of 16 to 25 by axis. Of three sites it is on the one that is lowest at a charge of +1, by 0.29 and 0.84 eV in PBEsol. Its other charges were started only there, and on another site its levels may differ.", "VASP then ran HSE06 on two of the defect's structures and on the perfect cell, with the atoms held. Those are the states that were stable in r²SCAN or might become so, with any other spin that lay lowest in PBEsol but that neither of the two could hold, and the hybrid hasn't tested any other charge. The valence-band top is the perfect cell's highest level, moved by r²SCAN's step from its k-point to the true top, and the gap of 2.4 eV is HSE06's by our DFT code. These values leave out spin–orbit coupling, which widens the ground state's gap by 0.03 eV.", "The study in r²SCAN has these doubts. At a charge of −1, but for the move of the conduction-band bottom to HSE06's, electrons are bound hardly more deeply than in the perfect crystal, if at all, and may lie on the host. So that charge isn't counted. Whether a charge more negative than 0 is stable isn't known, since that turns on an energy that this method can't give. The hybrid ran only on its structures, so a level beside a charge of −1 isn't settled here either.", "A charge of −1 isn't counted, since its last carriers may belong to the host, and stay near the defect only in so small a cell. But it may be a real state of the defect.", "As the Fermi level rises through the gap, the defect's charge seems to go from +1 to −1. (+1/−1) isn't settled: at a charge of 0, the search for a trapped electron found only one that has at most a quarter of its orbital on any one atom, and whose depth this method can't give. Such a carrier can still be a small polaron that one atom shares with its neighbours. By r²SCAN or r²SCAN+rVV10, with the self-interaction taken out, most that we examined had over two thirds of their orbital on seven atoms. Whatever that state's energy, the charges +1 and −1 cross 1.86 eV above the valence-band top and 0.50 eV below the conduction-band bottom, so the donor level is at least that deep. The charge of −1 may not be stable at all, since the state at a charge of 0 may lie lower.", "Counting from the valence-band top, the study from r²SCAN's energies, in the same gap, has (+1/−1) unsettled at 2.11 eV. Not all of that study's levels are settled.", "At a charge of +1, it has 6 O at 1.84 to 2.21 Å, where Bi had 6 O at 2.03 to 2.30 Å. At a charge of −1, it has 6 O at 1.85 to 2.25 Å, where Bi had 6 O at 2.03 to 2.30 Å.", "Where W has a partly filled d or f shell, its levels are less sure, since its structures and spins come from semilocal functionals, and a hybrid too can misplace such a shell. At a charge of −1 the extra electrons spread widely from each of the search's usual starting structures that settled in PBEsol, whose conduction band lies too low. So four distorted starting structures were relaxed again at a k-point where that band lies 0.20 eV higher. None gave a settled structure with those electrons localised in the gap. A DX centre isn't ruled out."], "on_the_method": {"known_error": "Twenty donors' levels were 0.13 eV from measured ones on average, but the eight deeper than 0.1 eV were 0.3 off and the worst 1.2."}}, "run_times": {"this_property": ["Our DFT code, r²SCAN single point (60 atoms, 12 k-points): 12 s on 16 vCPUs (Intel Xeon).", "Our DFT code, HSE06 single point with band energies (60 atoms, 8 k-points, bands at 3 k-points): 4.8 min on 32 vCPUs (Intel Xeon).", "Our DFT code, r²SCAN single point with band energies (60 atoms, 30 k-points, bands at 4 k-points): 33 s on 16 vCPUs (Intel Xeon).", "Our DFT code, r²SCAN DFPT Γ-point phonons, permittivity and Born charges with their ground state (60 atoms, 24 k-points, further k-points of its own for the field's response): 22 min on 16 vCPUs (Intel Xeon).", "pydefect, finite-size charge corrections, 19 runs: 2 to 4 s each on 4 vCPUs, summing to 52 s.", "Its runs, timed or not, include those on the perfect crystal, and the semilocal search for the defect's structures."]}}